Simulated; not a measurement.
{"material": "amorphous Ge₃₇Te₃₉Se₂₄", "family": "selector and phase-change alloys", "design": {"base": "Ge", "second": "Te", "second_percent": 39, "third": "Se", "third_percent": 24, "fourth": null, "fourth_percent": 0}, "nominal_atomic_percent": {"Ge": 37.0, "Se": 24.0, "Te": 39.0}, "method": "One cell of this glass, which learned potentials quenched from the melt and DFT then relaxed. One cell's values scatter about the glass's. The melts were cooled under a load, which was chosen to bring six trial glasses near their measured densities. So fast a quench leaves more disorder than a real glass has, and the composition may really crystallise or unmix. VASP then calculated the cells in r²SCAN+rVV10 at one k-point, without spin. A cell counts as relaxed if no force is over 0.15 eV/Å. A learned potential proposes how the ions follow a strain or a field, and directions in which it slides are pinned. That can leave one cell's modulus a fifth too high. The moduli are Voigt's averages, an upper bound. Neighbours are counted within 0.4 Å of the sum of their covalent radii but not across four-membered rings, and their means are over the atoms. The mean bond length averages each kind of bond's median. The formation energy is from the elements' crystals and molecules, whose runs had their own cutoff and k-meshes, with no correction. The electrons' responses are plain r²SCAN's. The spectrum is of independent electrons on a finer mesh, with the empty bands raised by HSE06's shift. Tauc's line is fitted where α is 100,000 to 400,000 per cm. The index is at 1550 nm, from that spectrum alone. The index leaves out the defects' absorption, below the Tauc gap or under 0.25 eV in r²SCAN. A nearly gapless cell's index can be a fifth from the others'.", "check_against_measurements": {"summary": "Against measurements on chalcogenide films and glasses, this method's mean error, and its root-mean-square error in a change, were: density 3% low and 4% (32 cases, and 1 with no value); Young's modulus 14% low and 20% (32 cases); index 7% high and 11% (18 cases); dielectric constant κ 4% high and 24% (8 cases, and 2 with no value); Tauc gap 22% low and 29% (27 cases). Over amorphous materials of all sorts, they were 1% high and 2% for 50 bond lengths, and 1% high and 13% for 53 coordination numbers. Between like materials the Tauc gap did no better than predicting no change. There were too few cases to judge dielectric constant κ. No formation energy or thermal conductivity was compared.", "properties": {"density": {"bar": "met", "least_change_taken_as_resolved": "10%"}, "Young's modulus": {"bar": "missed, with an error in a change of 20%, against a bar of 13% and 44% for predicting no change", "least_change_taken_as_resolved": "22%"}, "refractive index": {"bar": "missed, with an error in a change of 11%, against a bar of 3.5% and 22% for predicting no change", "least_change_taken_as_resolved": "13%"}, "mean bond length": {"bar": "missed, with an error in a change of 2.7% among films, against a bar of 2% and 22% for predicting no change", "least_change_taken_as_resolved": "4%"}, "mean coordination number": {"bar": "missed, with an error in a change of 13% (15% among films), against a bar of 10% and 69% for predicting no change", "least_change_taken_as_resolved": "17%"}}, "failed": {"Tauc gap, between like materials": "an error in a change of 29%, against a bar of 9% and 24% for predicting no change"}}, "atoms_in_the_cell": {"Ge": 37, "Se": 24, "Te": 39}, "density_g_per_cm3": 5.151, "youngs_modulus_gpa": 21.006, "mean_coordination": 2.72, "mean_bond_length_angstrom": 2.577, "formation_energy_ev_per_atom": -0.035, "bulk_modulus_gpa": 17.844, "shear_modulus_gpa": 8.056, "failures": [], "structure_from_the_learned_potential": {"cubic_cell_side_angstrom": 14.538, "positions_angstrom": {"Ge": [[4.188, 5.214, 8.757], [13.293, 3.736, 1.033], [7.358, 10.514, 7.414], [1.623, 13.902, 5.451], [6.935, 3.884, 1.623], [13.35, 3.534, 4.417], [9.123, 7.279, 8.298], [7.722, 3.158, 8.241], [1.477, 7.427, 8.001], [3.3, 1.302, 7.937], [2.894, 0.995, 2.273], [11.101, 9.189, 3.296], [11.312, 11.797, 13.515], [0.014, 13.874, 8.688], [12.137, 9.322, 7.146], [6.012, 4.91, 4.998], [3.739, 12.046, 3.24], [14.168, 6.519, 4.196], [0.855, 10.806, 13.039], [11.049, 13.743, 2.639], [13.751, 8.813, 12.588], [10.044, 0.82, 13.324], [11.027, 7.697, 14.245], [7.352, 11.754, 10.691], [13.675, 4.892, 12.206], [4.69, 9.959, 12.765], [12.829, 13.179, 12.072], [4.055, 5.644, 13.057], [8.503, 6.939, 2.91], [2.522, 2.515, 13.518], [8.097, 11.493, 5.244], [0.353, 5.834, 0.718], [6.607, 2.804, 13.222], [5.5, 8.902, 4.81], [11.526, 1.466, 7.658], [5.36, 0.472, 4.934], [12.244, 6.701, 9.422]], "Se": [[5.889, 11.833, 8.68], [0.158, 2.574, 2.761], [14.524, 4.933, 5.963], [6.698, 10.546, 3.527], [1.848, 1.638, 5.94], [6.068, 6.895, 3.442], [12.3, 5.36, 3.159], [10.163, 6.726, 10.531], [14.312, 12.864, 6.546], [9.593, 7.736, 4.778], [2.22, 14.138, 9.426], [7.026, 1.711, 0.769], [8.674, 2.378, 12.078], [13.414, 4.682, 9.843], [11.451, 6.834, 7.165], [9.028, 4.626, 2.529], [3.126, 0.433, 14.398], [5.275, 3.458, 3.287], [1.513, 6.573, 2.74], [13.362, 12.197, 9.947], [6.305, 8.413, 6.965], [11.697, 0.683, 11.58], [13.65, 1.543, 8.752], [4.996, 14.194, 2.605]], "Te": [[5.596, 13.532, 11.901], [0.529, 13.434, 13.333], [3.772, 5.268, 6.182], [11.094, 1.494, 1.03], [4.318, 2.922, 11.614], [5.297, 12.054, 14.174], [8.471, 13.238, 2.03], [13.316, 8.266, 0.803], [8.822, 14.384, 9.752], [1.209, 13.343, 2.949], [3.908, 8.337, 0.145], [6.541, 0.779, 8.418], [10.515, 13.585, 7.788], [10.855, 9.52, 12.278], [13.642, 9.003, 4.772], [8.805, 8.532, 0.887], [13.96, 8.687, 9.455], [3.983, 12.801, 5.948], [6.723, 9.089, 11.542], [9.455, 9.986, 8.809], [10.249, 3.324, 9.018], [2.682, 10.522, 11.194], [6.733, 5.433, 14.019], [12.3, 11.734, 1.34], [8.298, 4.128, 5.901], [2.844, 9.11, 4.679], [1.908, 10.137, 0.849], [10.683, 11.295, 4.967], [2.322, 3.459, 9.345], [3.402, 7.367, 9.925], [11.35, 5.177, 13.46], [11.584, 1.769, 5.082], [1.107, 6.555, 12.708], [7.964, 14.073, 4.859], [6.623, 5.016, 9.726], [2.488, 9.811, 7.285], [3.012, 4.355, 0.694], [14.461, 2.468, 12.979], [8.958, 12.933, 13.53]]}}, "structure_relaxed_by_dft": {"cubic_cell_side_angstrom": 14.552, "positions_angstrom": {"Ge": [[4.186, 5.189, 8.713], [13.273, 3.658, 0.967], [7.288, 10.49, 7.445], [1.606, 13.834, 5.463], [6.999, 3.89, 1.563], [13.351, 3.528, 4.357], [9.148, 7.215, 8.24], [7.797, 3.211, 8.231], [1.417, 7.379, 8.026], [3.301, 1.25, 7.856], [2.877, 0.922, 2.248], [11.072, 9.301, 3.269], [11.25, 11.865, 13.593], [14.544, 13.867, 8.709], [12.108, 9.328, 7.095], [6.09, 4.938, 4.956], [3.811, 12.054, 3.286], [14.207, 6.522, 4.119], [0.829, 10.828, 13.045], [11.026, 13.899, 2.697], [13.744, 8.821, 12.657], [9.995, 0.909, 13.365], [11.054, 7.803, 14.277], [7.429, 11.616, 10.788], [13.728, 5.036, 12.303], [4.674, 9.936, 12.9], [12.74, 13.241, 12.093], [3.986, 5.517, 12.852], [8.554, 6.901, 2.898], [2.544, 2.34, 13.518], [8.051, 11.513, 5.295], [0.772, 5.346, 0.818], [6.622, 2.896, 13.099], [5.5, 8.902, 4.768], [11.577, 1.468, 7.707], [5.281, 0.502, 5.003], [12.272, 6.745, 9.4]], "Se": [[5.857, 11.71, 8.842], [0.11, 2.456, 2.712], [14.535, 4.934, 5.905], [6.674, 10.595, 3.524], [1.822, 1.578, 5.855], [6.102, 6.858, 3.357], [12.366, 5.389, 3.044], [10.215, 6.772, 10.522], [14.277, 12.844, 6.557], [9.538, 7.852, 4.759], [2.24, 14.059, 9.33], [6.912, 1.739, 0.609], [8.724, 2.528, 12.056], [13.531, 4.799, 9.926], [11.503, 6.807, 7.125], [9.127, 4.607, 2.429], [3.225, 0.283, 14.412], [5.469, 3.335, 3.316], [1.585, 6.607, 2.718], [13.34, 12.215, 9.994], [6.237, 8.379, 6.935], [11.661, 0.766, 11.623], [13.724, 1.548, 8.782], [5.024, 14.261, 2.653]], "Te": [[5.622, 13.472, 11.883], [0.438, 13.481, 13.329], [3.817, 5.109, 6.113], [11.06, 1.572, 1.073], [4.309, 2.861, 11.567], [5.316, 12.08, 14.221], [8.434, 13.401, 2.116], [13.307, 8.481, 0.797], [8.794, 14.439, 9.802], [1.229, 13.25, 2.961], [3.769, 8.385, 0.294], [6.56, 0.875, 8.436], [10.509, 13.622, 7.866], [10.834, 9.588, 12.282], [13.656, 8.993, 4.742], [8.769, 8.478, 0.837], [13.973, 8.758, 9.348], [3.991, 12.77, 5.989], [6.699, 8.966, 11.768], [9.439, 9.926, 8.743], [10.321, 3.386, 9.003], [2.708, 10.514, 11.258], [6.695, 5.493, 13.989], [12.241, 11.866, 1.414], [8.392, 4.263, 5.917], [2.826, 9.255, 4.674], [1.85, 10.273, 0.931], [10.66, 11.351, 5.02], [2.284, 3.42, 9.202], [3.383, 7.313, 9.937], [11.307, 5.28, 13.47], [11.634, 1.729, 5.119], [1.204, 6.653, 12.995], [7.938, 14.115, 4.953], [6.62, 5.047, 9.716], [2.397, 9.805, 7.298], [3.204, 4.189, 0.683], [14.47, 2.477, 13.026], [8.904, 13.033, 13.631]]}}, "run_times": ["melt and quench on a learned NEP in LAMMPS, and an anneal on PET-MAD-S 1.6, 6 runs (100 atoms): 980 to 1,042 s each on 4 vCPUs (AMD EPYC).", "r²SCAN+rVV10 relaxation in VASP, 6 runs (100 atoms): 340 to 2,039 s each on 16 vCPUs (AMD EPYC, Intel Xeon).", "r²SCAN response to a field in VASP, 4 runs (100 atoms): 2,174 to 3,282 s each on 16 vCPUs (AMD EPYC, Intel Xeon).", "r²SCAN+rVV10 force constants in VASP, 3 runs (100 atoms): 490 to 536 s each on 16 vCPUs (AMD EPYC, Intel Xeon).", "r²SCAN+rVV10 elastic constants in VASP, 6 runs (100 atoms): 859 to 1,523 s each on 16 vCPUs (AMD EPYC, Intel Xeon).", "HSE06 levels in VASP, 4 runs (100 atoms): 156 to 259 s each on 16 vCPUs (AMD EPYC).", "r²SCAN optical spectrum in VASP, 4 runs (100 atoms): 583 to 807 s each on 16 vCPUs (AMD EPYC).", "r²SCAN+rVV10 force constants in VASP, with no result: 373 s on 16 vCPUs (AMD EPYC)."]}